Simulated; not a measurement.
{"formula": "C8H9NOS", "space_group": "P-1", "property": "electric field gradients and quadrupole couplings", "method": {"name": "r²SCAN+rVV10", "program": "dft", "known_error": "In our tests on 74 crystals, 83 quadrupole couplings of various elements lay typically 10% from the measured ones, and within 25% four times in five, though small ones can be far off."}, "notes": ["The gradients are for atoms at rest. Vzz is the tensor's principal value of largest size. A coupling is the size of eQVzz/h, for the isotope's tabulated quadrupole moment Q (Stone, IAEA, INDC(NDS)-0833, 2021). A site's number counts its element's sites in the structure's order.", "Our tests had no ²H, and no ¹⁴N in a molecule. Where water or a CH₃, NH₃ or NH₄ group turns, a measured coupling is an average, and can be far smaller.", "The remaining notes are on the crystal's structure and ground state.", "In a crystal of molecules, the gap in r²SCAN+rVV10 was typically 35 to 45% narrower than by G₀W₀ in our tests."], "structure": {"cell": {"a": 5.693, "b": 8.12, "c": 9.555, "alpha": 63.28, "beta": 76.71, "gamma": 83.33}, "sites": [["C", "2i", -0.0053, 0.2823, 0.4912], ["C", "2i", 0.0659, 0.2071, 0.228], ["C", "2i", 0.1458, 0.7039, 0.7337], ["C", "2i", 0.1803, 0.6665, 0.6017], ["C", "2i", 0.2047, 0.1923, 0.4524], ["C", "2i", 0.2408, 0.1541, 0.3215], ["C", "2i", 0.2858, 0.207, 0.9742], ["C", "2i", 0.3353, 0.6442, 0.1401], ["H", "2i", 0.0329, 0.9146, 0.903], ["H", "2i", 0.0315, 0.6891, 0.4059], ["H", "2i", 0.2808, 0.664, 0.8074], ["H", "2i", 0.2356, 0.5601, 0.1124], ["H", "2i", 0.2351, 0.77, 0.1321], ["H", "2i", 0.3441, 0.5966, 0.5716], ["H", "2i", 0.341, 0.1509, 0.5252], ["H", "2i", 0.4012, 0.0815, 0.2914], ["H", "2i", 0.3759, 0.5663, 0.2591], ["O", "2i", 0.4453, 0.3104, 0.979], ["N", "2i", 0.0959, 0.1647, 0.0958], ["S", "2i", 0.3116, 0.1423, 0.8275]], "relaxed_in": "r²SCAN+rVV10", "starting_structure": "a measured one from the Crystallography Open Database"}, "values": {"sites": {"C1": {"Vzz_1e21_V_per_m2": 3.0, "asymmetry": 0.06}, "C2": {"Vzz_1e21_V_per_m2": -2.94, "asymmetry": 0.26}, "C3": {"Vzz_1e21_V_per_m2": 2.55, "asymmetry": 0.22}, "C4": {"Vzz_1e21_V_per_m2": 2.97, "asymmetry": 0.13}, "C5": {"Vzz_1e21_V_per_m2": 3.0, "asymmetry": 0.12}, "C6": {"Vzz_1e21_V_per_m2": 2.78, "asymmetry": 0.21}, "C7": {"Vzz_1e21_V_per_m2": -2.48, "asymmetry": 0.76}, "C8": {"Vzz_1e21_V_per_m2": 5.32, "asymmetry": 0.05}, "H1": {"Vzz_1e21_V_per_m2": 2.98, "asymmetry": 0.21, "isotope": "2H", "quadrupole_coupling_size_MHz": 0.206, "highest_NQR_line_MHz": 0.165}, "H2": {"Vzz_1e21_V_per_m2": 2.89, "asymmetry": 0.06, "isotope": "2H", "quadrupole_coupling_size_MHz": 0.2, "highest_NQR_line_MHz": 0.153}, "H3": {"Vzz_1e21_V_per_m2": 2.85, "asymmetry": 0.07, "isotope": "2H", "quadrupole_coupling_size_MHz": 0.197, "highest_NQR_line_MHz": 0.151}, "H4": {"Vzz_1e21_V_per_m2": 2.77, "asymmetry": 0.09, "isotope": "2H", "quadrupole_coupling_size_MHz": 0.192, "highest_NQR_line_MHz": 0.148}, "H5": {"Vzz_1e21_V_per_m2": 2.71, "asymmetry": 0.09, "isotope": "2H", "quadrupole_coupling_size_MHz": 0.187, "highest_NQR_line_MHz": 0.144}, "H6": {"Vzz_1e21_V_per_m2": 2.9, "asymmetry": 0.07, "isotope": "2H", "quadrupole_coupling_size_MHz": 0.201, "highest_NQR_line_MHz": 0.154}, "H7": {"Vzz_1e21_V_per_m2": 2.89, "asymmetry": 0.06, "isotope": "2H", "quadrupole_coupling_size_MHz": 0.199, "highest_NQR_line_MHz": 0.152}, "H8": {"Vzz_1e21_V_per_m2": 2.88, "asymmetry": 0.07, "isotope": "2H", "quadrupole_coupling_size_MHz": 0.199, "highest_NQR_line_MHz": 0.152}, "H9": {"Vzz_1e21_V_per_m2": 2.77, "asymmetry": 0.1, "isotope": "2H", "quadrupole_coupling_size_MHz": 0.191, "highest_NQR_line_MHz": 0.149}, "O": {"Vzz_1e21_V_per_m2": 16.4, "asymmetry": 0.47, "isotope": "17O", "quadrupole_coupling_size_MHz": 10.1, "highest_NQR_line_MHz": 2.92}, "N": {"Vzz_1e21_V_per_m2": -7.71, "asymmetry": 0.41, "Vzz_axis": "at 89° to the line to its nearest atom, an H", "isotope": "14N", "quadrupole_coupling_size_MHz": 3.81, "highest_NQR_line_MHz": 3.25}, "S": {"Vzz_1e21_V_per_m2": 20.3, "asymmetry": 0.65, "isotope": "33S", "quadrupole_coupling_size_MHz": 34.1, "highest_NQR_line_MHz": 18.2}}}, "ground_state": {"method": "r²SCAN+rVV10", "program": "dft", "energy_above_hull_meV_per_atom": 189, "magnetic_order": "none"}, "notes_on_the_results": {"notes": ["By Löwdin's projections, N's p orbital along the axis of Vzz holds 1.59 electrons, and the two across it 1.23 each on average. These counts move charge from anions to cations, so they compare only between sites with like neighbours, and to about 0.03 electron. In our tests such counts followed large changes of a gradient, but not always those of about 10%.", "The remaining notes are on the crystal's structure and ground state.", "Its volume ends 7% smaller than in the measured structure from which it began. The calculation leaves out thermal and zero-point expansion."]}, "run_times": {"this_property": ["r²SCAN+rVV10 single point with electric field gradients (40 atoms, 112 k-points): 17 s on 16 vCPUs (AMD EPYC).", "r²SCAN+rVV10 single point (40 atoms, 112 k-points): 22 s on 16 vCPUs (AMD EPYC).", "Together these used 10 vCPU-minutes."]}}